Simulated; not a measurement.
{"material": "Cr₃Si on CdZnTe₂(110)", "family": "semiconductors under one contact", "design": {"semiconductor": "CdZnTe2", "face": "(110)", "contact": "Cr3Si"}, "name": "Cr₃Si on CdZnTe₂(110)", "semiconductor": "CdZnTe2", "semiconductor_face": "(110)", "contact": "Cr3Si", "contact_structure": "A15", "contact_space_group": "Pm-3n", "spin": "none, so any magnetic order is left out", "terminating_element": null, "segregated_element": null, "method": "Periodic cells of alternating semiconductor and contact, each with two interfaces and its own orientation of the contact, which takes the strain. The learned potential PET-MAD chose each cell's endings and arrangement. Our DFT code then relaxed all but the semiconductor's middle in r²SCAN (PAW, 480 eV). A barrier joins r²SCAN's Fermi level to the bulk's HSE06 band edges through the electrostatic potential in that middle, with spin–orbit coupling in the valence edge. It and the interface energy are means of the cell's two interfaces. The interface energy is against the bulk semiconductor and the strained contact, whose strain energy is the learned potential's, at the chemical potentials given, which are in the middle of any range that is left free, and against the pure element for any added atoms. That with no reservoir has each cell at the potentials that favour it least, of those that the two crystals allow with the difference between the two mixed elements held as given. A relaxation has settled once its forces are under 0.12 eV/Å and the next step promises under 0.03 eV, or once they are under 0.35 eV/Å and two steps have gained under 0.03 eV.", "check_against_measurements": {"summary": "The calculated electron barriers were compared with 84 published values, for cleanly laid metals and a few silicides on 16 semiconductors, and their difference between two semiconductors under one contact was 0.42 eV off (root mean square), or 0.38 eV without two partly finished cases. Diamond, SiC, GaN and ZnO were then set aside, as their barriers had been 0.6 to 1.2 eV off in separate checks of changing the contact, and on the other eleven it was 0.30 eV off, against 0.58 eV for predicting none, with barriers that were 0.16 eV too low on average, and nearly 0.4 eV on ZnS, ZnTe and CdTe. The difference between two contacts on one III–V crystal was worse than predicting none, and so was that between two nitrides or other such compounds on Si or Ge. On Ge, counting a later comparison, six of the seven contacts that were calculated under 0.35 eV measure 0.49 to 0.60. The ordered alloys, InAs, GaSb, AlSb, AlP, BP, BAs, BeTe, CdSe, the polar faces of CdS, compound contacts on any of these but Si and Ge, hole barriers, interface energies and the effect of changing the face are unchecked.", "properties": {"electron barrier": {"bar": "missed, with an error in a change of 0.42 eV, against a bar of 0.40 and 1.50 for predicting no change, once two partly finished cases are counted", "least_change_taken_as_resolved": "0.45 eV"}}, "failed": {"a barrier's change between two contacts on one III–V crystal": "an error in a change of 0.22 eV, against a bar of 0.40 and 0.17 for predicting no change", "a barrier's change between two nitrides or other such compounds on Si or Ge": "an error in a change of 0.36 eV, against a bar of 0.40 and 0.26 for predicting no change"}}, "notes": ["every interface is clean and at 0 K; the search lets the outer 3 to 4 Å of each crystal mix, which for a reactive metal can take up most or all of the contact, as that may be only 11 Å thick", "the search is short and can miss the lowest arrangement, and the barriers have no image lowering or band bending", "the k-mesh is shifted to leave out the zone's centre, so states at a band's very edge aren't sampled; a negative barrier means that the Fermi level lies in the band, and its size is rough", "VASP supplied the band edges' small steps from the k-mesh to the true extrema, and the spin–orbit shift", "the two mixed elements' chemical potentials differ as the energies of formation of CdTe and ZnTe do, or as nearly as the contact allows", "CdZnTe₂ is an ordered crystal, which stands for the alloy with equal parts", "a parent compound's calculated gap is 0.2 to 0.4 eV too narrow, so this crystal's is probably narrower than the real alloy's"], "electron_barrier_eV": 0.56, "hole_barrier_eV": 0.92, "hse06_band_gap_eV": 1.48, "interface_energy_J_per_m2": 2.23, "interface_energy_with_no_reservoir_J_per_m2": 2.52, "values_are": "means over the cells", "cells_without_a_result": 0, "barrier_standard_error_eV": 0.15, "barrier_standard_error_is": "from the difference between a cell's two interfaces", "chemical_potentials_against_the_elements_eV": {"Cd": -0.56, "Zn": -0.56, "Te": -0.56, "Cr": -0.23, "Si": -0.7}, "cells": [{"contact_face": "(110)", "contact_strains_percent": [0.7, -0.3], "area_angstrom2": 57.0, "formula": "Cd13Cr44Si16Te27Zn12", "electron_barrier_eV": 0.71, "hole_barrier_eV": 0.77, "interface_energy_J_per_m2": 2.06, "rough_electron_barriers_at_the_semiconductors_upper_and_lower_faces_from_the_field_in_its_middle_eV": [0.89, 0.52], "k_mesh": [4, 4, 1], "largest_force_eV_per_angstrom": 0.029, "relaxation_settled": true, "thickest_mixed_layer_angstrom": 0.0, "contact_atoms": 60, "contact_atoms_over_3.6_angstrom_from_the_semiconductors": 36, "structure_from_the_learned_potential": {"lattice_angstrom": [[4.468, 6.376, 0.0], [-4.468, 6.376, 0.0], [-2.259, -0.051, 41.526]], "species": ["Cr", "Cr", "Cr", "Cr", "Cr", "Cr", "Cr", "Cr", "Cr", "Cr", "Cr", "Cr", "Si", "Si", "Si", "Si", "Cr", "Cr", "Cr", "Cr", "Cd", "Cd", "Te", "Te", "Te", "Te", "Zn", "Zn", "Cd", "Cd", "Te", "Te", "Zn", "Te", "Zn", "Te", "Te", "Cd", "Te", "Cd", "Zn", "Te", "Zn", "Te", "Te", "Cd", "Te", "Cd", "Zn", "Te", "Zn", "Te", "Te", "Cd", "Te", "Cd", "Zn", "Te", "Zn", "Te", "Te", "Cd", "Te", "Cd", "Zn", "Zn", "Te", "Te", "Te", "Te", "Cd", "Te", "Cr", "Cr", "Cr", "Cr", "Si", "Si", "Si", "Si", "Cr", "Cr", "Cr", "Cr", "Cr", "Cr", "Cr", "Cr", "Cr", "Cr", "Cr", "Cr", "Si", "Si", "Si", "Si", "Cr", "Cr", "Cr", "Cr", "Cr", "Cr", "Cr", "Cr", "Cr", "Cr", "Cr", "Cr", "Si", "Si", "Si", "Si"], "cartesian_positions_angstrom": [[0.417, 3.106, -19.427], [0.417, 9.482, -19.428], [2.655, 7.872, -19.379], [-1.813, 7.873, -19.378], [3.763, 5.477, -18.645], [-0.704, 5.477, -18.644], [-2.925, 5.483, -18.631], [1.542, 5.483, -18.631], [0.449, 1.448, -17.773], [0.449, 7.824, -17.773], [-1.846, 9.534, -17.748], [-1.846, 3.158, -17.747], [0.359, 10.224, -17.116], [0.359, 3.848, -17.115], [2.716, 7.066, -17.032], [-1.752, 7.065, -17.032], [0.479, 6.118, -16.439], [-3.989, 6.118, -16.44], [-1.88, 4.824, -16.202], [2.587, 4.825, -16.201], [1.58, 8.618, -15.052], [-2.885, 8.619, -15.051], [0.123, 4.754, -14.231], [0.123, 11.13, -14.231], [-2.194, 7.826, -12.411], [2.273, 7.828, -12.412], [0.05, 6.402, -12.096], [-4.419, 6.403, -12.096], [2.223, 9.556, -10.131], [-2.245, 9.556, -10.132], [-0.009, 4.892, -9.962], [-0.009, 11.269, -9.963], [-4.468, 6.402, -7.766], [-2.237, 7.861, -7.859], [-0.0, 6.402, -7.766], [2.232, 7.861, -7.859], [0.0, 11.288, -5.585], [2.234, 3.188, -5.585], [0.0, 4.912, -5.585], [2.234, 9.564, -5.585], [-4.468, 6.376, -3.351], [-2.234, 7.841, -3.351], [0.0, 6.376, -3.351], [2.234, 7.841, -3.351], [0.0, 11.288, -1.117], [2.234, 3.188, -1.117], [0.0, 4.912, -1.117], [2.234, 9.564, -1.117], [-4.468, 6.376, 1.117], [-2.234, 7.841, 1.117], [0.0, 6.376, 1.117], [2.234, 7.841, 1.117], [0.0, 11.288, 3.351], [2.234, 3.188, 3.351], [0.0, 4.912, 3.351], [2.234, 9.564, 3.351], [-4.468, 6.376, 5.585], [-2.234, 7.841, 5.585], [0.0, 6.376, 5.585], [2.234, 7.841, 5.585], [-0.005, 11.246, 7.756], [2.23, 3.136, 7.909], [0.002, 4.88, 7.778], [2.236, 9.549, 7.813], [-0.04, 0.099, 9.835], [0.082, 6.418, 9.923], [2.252, 7.902, 10.058], [-2.217, 7.81, 10.242], [-0.128, 11.371, 12.11], [0.073, 4.739, 12.144], [-2.866, 8.604, 12.94], [1.45, 8.541, 13.299], [-1.904, 4.755, 14.144], [2.541, 4.81, 14.155], [0.478, 6.09, 14.356], [-3.987, 6.04, 14.368], [-1.778, 7.011, 14.998], [2.736, 6.993, 15.052], [0.345, 3.816, 15.082], [0.283, 10.214, 15.104], [-1.892, 9.468, 15.73], [-1.857, 3.079, 15.744], [0.442, 1.4, 15.759], [0.411, 7.794, 15.787], [-0.727, 5.429, 16.612], [-2.95, 5.432, 16.611], [1.516, 5.433, 16.617], [3.737, 5.429, 16.65], [-1.837, 7.822, 17.357], [2.634, 7.828, 17.366], [0.392, 9.43, 17.398], [0.388, 3.049, 17.398], [0.398, 0.66, 18.164], [0.394, 7.034, 18.166], [2.623, 3.823, 18.161], [-1.841, 3.831, 18.16], [2.629, 6.242, 18.958], [-1.838, 6.243, 18.955], [0.392, 11.012, 18.963], [0.391, 4.632, 18.957], [1.51, 8.619, 19.752], [1.51, 2.242, 19.752], [-0.724, 8.62, 19.756], [-0.724, 2.243, 19.756], [-4.073, 6.242, 20.548], [0.394, 6.242, 20.547], [2.626, 4.634, 20.545], [-1.841, 4.634, 20.545], [0.393, 10.202, 21.347], [0.393, 3.826, 21.346], [-1.84, 7.035, 21.344], [2.628, 7.036, 21.344]]}, "structure_relaxed_in_r2scan": {"lattice_angstrom": [[4.468, 6.376, 0.0], [-4.468, 6.376, 0.0], [-2.26, -0.056, 41.525]], "species": ["Cr", "Cr", "Cr", "Cr", "Cr", "Cr", "Cr", "Cr", "Cr", "Cr", "Cr", "Cr", "Si", "Si", "Si", "Si", "Cr", "Cr", "Cr", "Cr", "Cd", "Cd", "Te", "Te", "Te", "Te", "Zn", "Zn", "Cd", "Cd", "Te", "Te", "Zn", "Te", "Zn", "Te", "Te", "Cd", "Te", "Cd", "Zn", "Te", "Zn", "Te", "Te", "Cd", "Te", "Cd", "Zn", "Te", "Zn", "Te", "Te", "Cd", "Te", "Cd", "Zn", "Te", "Zn", "Te", "Te", "Cd", "Te", "Cd", "Zn", "Zn", "Te", "Te", "Te", "Te", "Cd", "Te", "Cr", "Cr", "Cr", "Cr", "Si", "Si", "Si", "Si", "Cr", "Cr", "Cr", "Cr", "Cr", "Cr", "Cr", "Cr", "Cr", "Cr", "Cr", "Cr", "Si", "Si", "Si", "Si", "Cr", "Cr", "Cr", "Cr", "Cr", "Cr", "Cr", "Cr", "Cr", "Cr", "Cr", "Cr", "Si", "Si", "Si", "Si"], "cartesian_positions_angstrom": [[0.399, 3.119, -19.432], [0.4, 9.494, -19.432], [2.651, 7.871, -19.387], [-1.821, 7.874, -19.39], [3.748, 5.469, -18.647], [-0.72, 5.47, -18.645], [-2.937, 5.473, -18.632], [1.531, 5.472, -18.633], [0.422, 1.461, -17.76], [0.425, 7.841, -17.759], [-1.851, 9.562, -17.732], [-1.851, 3.187, -17.727], [0.364, 10.228, -17.123], [0.367, 3.851, -17.123], [2.692, 7.055, -17.041], [-1.774, 7.058, -17.043], [0.449, 6.116, -16.458], [-4.018, 6.118, -16.459], [-1.872, 4.81, -16.164], [2.592, 4.812, -16.162], [1.613, 8.578, -15.094], [-2.848, 8.581, -15.095], [0.133, 4.755, -14.229], [0.132, 11.132, -14.229], [-2.18, 7.834, -12.396], [2.288, 7.835, -12.395], [0.065, 6.406, -12.107], [-4.404, 6.405, -12.107], [2.229, 9.554, -10.136], [-2.238, 9.554, -10.136], [-0.0, 4.894, -9.966], [-0.0, 11.27, -9.966], [-4.461, 6.399, -7.774], [-2.228, 7.864, -7.855], [0.007, 6.399, -7.774], [2.24, 7.864, -7.854], [0.0, 11.288, -5.585], [2.234, 3.188, -5.585], [0.0, 4.912, -5.585], [2.234, 9.564, -5.585], [-4.468, 6.376, -3.351], [-2.234, 7.841, -3.351], [0.0, 6.376, -3.351], [2.234, 7.841, -3.351], [0.0, 11.288, -1.117], [2.234, 3.188, -1.117], [0.0, 4.912, -1.117], [2.234, 9.564, -1.117], [-4.468, 6.376, 1.117], [-2.234, 7.841, 1.117], [0.0, 6.376, 1.117], [2.234, 7.841, 1.117], [0.0, 11.288, 3.351], [2.234, 3.188, 3.351], [0.0, 4.912, 3.351], [2.234, 9.564, 3.351], [-4.468, 6.376, 5.585], [-2.234, 7.841, 5.585], [0.0, 6.376, 5.585], [2.234, 7.841, 5.585], [-0.005, 11.264, 7.763], [2.244, 3.128, 7.916], [0.016, 4.876, 7.775], [2.229, 9.558, 7.813], [-0.005, 0.136, 9.842], [0.119, 6.423, 9.913], [2.27, 7.926, 10.062], [-2.168, 7.819, 10.236], [0.006, 11.41, 12.114], [0.166, 4.738, 12.136], [-2.851, 8.528, 12.994], [1.508, 8.519, 13.306], [-1.886, 4.772, 14.062], [2.584, 4.772, 14.12], [0.394, 6.083, 14.372], [-4.044, 6.073, 14.409], [-1.818, 6.999, 15.024], [2.689, 6.977, 15.051], [0.339, 3.814, 15.075], [0.313, 10.199, 15.102], [-1.895, 9.516, 15.7], [-1.865, 3.099, 15.729], [0.409, 1.401, 15.751], [0.385, 7.785, 15.785], [-0.741, 5.414, 16.607], [-2.96, 5.41, 16.62], [1.505, 5.423, 16.615], [3.721, 5.416, 16.649], [-1.842, 7.818, 17.366], [2.619, 7.824, 17.373], [0.371, 9.432, 17.408], [0.37, 3.067, 17.398], [0.387, 0.668, 18.152], [0.385, 7.027, 18.162], [2.606, 3.817, 18.164], [-1.858, 3.826, 18.167], [2.618, 6.246, 18.958], [-1.854, 6.253, 18.952], [0.379, 11.008, 18.974], [0.378, 4.626, 18.973], [1.496, 8.622, 19.741], [1.497, 2.245, 19.745], [-0.738, 8.62, 19.753], [-0.74, 2.243, 19.756], [-4.082, 6.248, 20.552], [0.381, 6.252, 20.557], [2.612, 4.629, 20.524], [-1.854, 4.625, 20.529], [0.375, 10.195, 21.341], [0.376, 3.82, 21.341], [-1.848, 7.038, 21.356], [2.62, 7.037, 21.356]]}}, {"contact_face": "(110)", "contact_strains_percent": [0.7, -0.3], "area_angstrom2": 85.5, "formula": "Cd18Cr66Si24Te37Zn16", "electron_barrier_eV": 0.42, "hole_barrier_eV": 1.06, "interface_energy_J_per_m2": 2.4, "rough_electron_barriers_at_the_semiconductors_upper_and_lower_faces_from_the_field_in_its_middle_eV": [0.65, 0.18], "depth_of_the_deepest_atom_whose_bonding_differs_from_the_bulks_angstrom": 4.9, "k_mesh": [4, 2, 1], "largest_force_eV_per_angstrom": 0.076, "relaxation_settled": true, "thickest_mixed_layer_angstrom": 0.0, "contact_atoms": 90, "contact_atoms_over_3.6_angstrom_from_the_semiconductors": 60, "structure_from_the_learned_potential": {"lattice_angstrom": [[4.468, 6.376, 0.0], [-8.936, 6.376, 0.0], [-1.14, -2.142, 39.413]], "species": ["Cr", "Cr", "Cr", "Cr", "Cr", "Cr", "Cr", "Cr", "Cr", "Cr", "Cr", "Cr", "Cr", "Cr", "Cr", "Cr", "Cr", "Cr", "Si", "Si", "Si", "Si", "Si", "Si", "Cr", "Cr", "Cr", "Cr", "Cr", "Cr", "Te", "Te", "Zn", "Te", "Te", "Te", "Te", "Cd", "Cd", "Te", "Cd", "Zn", "Te", "Zn", "Te", "Zn", "Te", "Te", "Cd", "Te", "Cd", "Te", "Cd", "Zn", "Te", "Zn", "Te", "Zn", "Te", "Te", "Cd", "Te", "Cd", "Te", "Cd", "Zn", "Te", "Zn", "Te", "Zn", "Te", "Te", "Cd", "Te", "Cd", "Te", "Cd", "Zn", "Te", "Zn", "Te", "Zn", "Te", "Te", "Cd", "Te", "Cd", "Te", "Cd", "Zn", "Zn", "Te", "Zn", "Te", "Te", "Te", "Te", "Te", "Cd", "Cd", "Cd", "Cr", "Cr", "Cr", "Cr", "Cr", "Cr", "Si", "Si", "Si", "Si", "Si", "Si", "Cr", "Cr", "Cr", "Cr", "Cr", "Cr", "Cr", "Cr", "Cr", "Cr", "Cr", "Cr", "Cr", "Cr", "Cr", "Cr", "Cr", "Cr", "Si", "Si", "Si", "Si", "Si", "Si", "Cr", "Cr", "Cr", "Cr", "Cr", "Cr", "Cr", "Cr", "Cr", "Cr", "Cr", "Cr", "Cr", "Cr", "Cr", "Cr", "Cr", "Cr", "Si", "Si", "Si", "Si", "Si", "Si"], "cartesian_positions_angstrom": [[-3.521, 7.12, -17.167], [-5.765, 8.69, -17.154], [-2.016, 2.878, -17.129], [-5.013, 11.368, -17.131], [1.681, 6.576, -17.128], [-4.277, 4.443, -17.096], [-7.625, 6.851, -16.412], [-0.176, 4.714, -16.38], [-0.912, 6.842, -16.373], [-1.65, 8.98, -16.368], [0.563, 2.596, -16.372], [-2.392, 11.089, -16.364], [-4.224, 9.263, -15.537], [2.41, 4.413, -15.531], [3.183, 7.174, -15.525], [0.931, 8.68, -15.499], [-5.071, 6.512, -15.49], [-2.731, 5.041, -15.472], [-2.821, 7.388, -14.879], [-6.484, 8.353, -14.848], [-4.267, 11.746, -14.844], [0.937, 6.19, -14.811], [-1.31, 3.246, -14.785], [-4.987, 4.144, -14.705], [-0.655, 8.062, -14.118], [-6.629, 5.951, -14.035], [0.328, 1.435, -14.04], [-2.672, 9.778, -14.033], [0.804, 3.769, -13.973], [-1.161, 5.651, -13.914], [-5.316, 10.083, -13.097], [2.013, 7.861, -12.984], [-4.036, 5.948, -13.003], [-2.221, 7.887, -12.038], [-7.374, 7.106, -11.872], [-0.026, 4.632, -11.507], [-4.42, 4.946, -10.277], [2.088, 3.06, -10.135], [-2.177, 3.234, -10.352], [-4.685, 11.251, -9.88], [-2.288, 9.833, -9.866], [-4.505, 6.292, -7.903], [-2.28, 7.842, -7.84], [-8.973, 6.35, -7.761], [-6.752, 7.806, -7.808], [0.037, 6.792, -7.382], [2.283, 7.966, -7.981], [-4.468, 4.912, -5.585], [-2.234, 9.564, -5.585], [-4.468, 11.288, -5.585], [2.234, 3.188, -5.585], [0.0, 4.912, -5.585], [-2.234, 3.188, -5.585], [-4.468, 6.376, -3.351], [-2.234, 7.841, -3.351], [-8.936, 6.376, -3.351], [-6.702, 7.841, -3.351], [0.0, 6.376, -3.351], [2.234, 7.841, -3.351], [-4.468, 4.912, -1.117], [-2.234, 9.564, -1.117], [-4.468, 11.288, -1.117], [2.234, 3.188, -1.117], [0.0, 4.912, -1.117], [-2.234, 3.188, -1.117], [-4.468, 6.376, 1.117], [-2.234, 7.841, 1.117], [-8.936, 6.376, 1.117], [-6.702, 7.841, 1.117], [0.0, 6.376, 1.117], [2.234, 7.841, 1.117], [-4.468, 4.912, 3.351], [-2.234, 9.564, 3.351], [-4.468, 11.288, 3.351], [2.234, 3.188, 3.351], [0.0, 4.912, 3.351], [-2.234, 3.188, 3.351], [-4.468, 6.376, 5.585], [-2.234, 7.841, 5.585], [-8.936, 6.376, 5.585], [-6.702, 7.841, 5.585], [0.0, 6.376, 5.585], [2.234, 7.841, 5.585], [-4.469, 4.943, 7.804], [-2.174, 9.528, 7.842], [-4.443, 11.222, 7.754], [2.228, 3.138, 7.886], [-0.018, 4.857, 7.777], [-2.275, 3.186, 7.812], [0.066, 0.077, 9.815], [-4.44, 6.45, 9.991], [2.181, 7.697, 9.946], [-0.082, 6.277, 10.008], [-2.193, 7.88, 10.142], [-6.673, 7.885, 10.22], [0.042, 4.627, 12.128], [-4.295, 4.912, 12.137], [-4.5, 11.425, 12.139], [-2.256, 2.865, 12.219], [-2.176, 9.727, 12.336], [-6.669, 9.322, 12.785], [-4.429, 9.805, 14.405], [-3.087, 5.553, 14.489], [-1.053, 3.914, 14.492], [-1.548, 1.274, 14.563], [-4.113, 12.374, 14.567], [-2.588, 8.11, 14.593], [-4.754, 7.349, 15.092], [-0.911, 6.32, 15.118], [-3.211, 3.094, 15.131], [0.594, 2.06, 15.134], [-2.344, 10.585, 15.172], [2.706, 5.198, 15.178], [-6.103, 9.24, 15.834], [-0.994, 8.647, 15.934], [1.363, 7.128, 15.937], [-4.563, 5.011, 15.958], [-6.96, 6.538, 15.952], [0.44, 4.415, 15.97], [-3.556, 8.951, 16.747], [-4.293, 11.074, 16.756], [-2.061, 4.702, 16.764], [-1.317, 2.575, 16.767], [-2.809, 6.829, 16.766], [-0.568, 0.451, 16.777], [1.281, 2.308, 17.514], [-5.393, 7.105, 17.521], [-0.222, 6.553, 17.532], [-3.901, 2.852, 17.537], [2.052, 4.977, 17.546], [-6.17, 4.431, 17.548], [-7.636, 6.302, 18.325], [-0.191, 4.173, 18.336], [-1.68, 8.427, 18.322], [2.025, 7.359, 18.331], [-3.926, 5.234, 18.331], [-5.425, 9.479, 18.297], [3.514, 5.49, 19.106], [-2.442, 3.372, 19.114], [-3.928, 7.624, 19.109], [-0.187, 1.786, 19.112], [-1.673, 6.037, 19.108], [-3.17, 10.286, 19.111], [0.917, 5.766, 19.911], [-5.038, 3.636, 19.908], [-6.524, 7.893, 19.902], [1.667, 3.64, 19.906], [0.174, 7.894, 19.915], [-5.784, 5.769, 19.904], [-8.379, 6.034, 20.704], [-0.937, 3.909, 20.711], [-2.418, 8.16, 20.705], [-1.695, 1.252, 20.71], [-3.182, 5.498, 20.706], [-4.674, 9.749, 20.695], [2.768, 5.235, 21.488], [-3.194, 3.11, 21.508], [-4.667, 7.363, 21.488], [-0.928, 6.304, 21.501], [-2.417, 10.545, 21.494], [0.557, 2.05, 21.492]]}, "structure_relaxed_in_r2scan": {"lattice_angstrom": [[4.468, 6.376, 0.0], [-8.936, 6.376, 0.0], [-1.142, -2.172, 39.425]], "species": ["Cr", "Cr", "Cr", "Cr", "Cr", "Cr", "Cr", "Cr", "Cr", "Cr", "Cr", "Cr", "Cr", "Cr", "Cr", "Cr", "Cr", "Cr", "Si", "Si", "Si", "Si", "Si", "Si", "Cr", "Cr", "Cr", "Cr", "Cr", "Cr", "Te", "Te", "Zn", "Te", "Te", "Te", "Te", "Cd", "Cd", "Te", "Cd", "Zn", "Te", "Zn", "Te", "Zn", "Te", "Te", "Cd", "Te", "Cd", "Te", "Cd", "Zn", "Te", "Zn", "Te", "Zn", "Te", "Te", "Cd", "Te", "Cd", "Te", "Cd", "Zn", "Te", "Zn", "Te", "Zn", "Te", "Te", "Cd", "Te", "Cd", "Te", "Cd", "Zn", "Te", "Zn", "Te", "Zn", "Te", "Te", "Cd", "Te", "Cd", "Te", "Cd", "Zn", "Zn", "Te", "Zn", "Te", "Te", "Te", "Te", "Te", "Cd", "Cd", "Cd", "Cr", "Cr", "Cr", "Cr", "Cr", "Cr", "Si", "Si", "Si", "Si", "Si", "Si", "Cr", "Cr", "Cr", "Cr", "Cr", "Cr", "Cr", "Cr", "Cr", "Cr", "Cr", "Cr", "Cr", "Cr", "Cr", "Cr", "Cr", "Cr", "Si", "Si", "Si", "Si", "Si", "Si", "Cr", "Cr", "Cr", "Cr", "Cr", "Cr", "Cr", "Cr", "Cr", "Cr", "Cr", "Cr", "Cr", "Cr", "Cr", "Cr", "Cr", "Cr", "Si", "Si", "Si", "Si", "Si", "Si"], "cartesian_positions_angstrom": [[-3.512, 7.156, -17.187], [-5.763, 8.719, -17.187], [-2.017, 2.901, -17.138], [-5.009, 11.405, -17.168], [1.685, 6.596, -17.141], [-4.278, 4.464, -17.11], [-7.63, 6.875, -16.429], [-0.186, 4.745, -16.384], [-0.928, 6.87, -16.378], [-1.662, 9.01, -16.379], [0.555, 2.63, -16.396], [-2.405, 11.124, -16.378], [-4.214, 9.285, -15.502], [2.382, 4.462, -15.512], [3.227, 7.19, -15.519], [0.923, 8.724, -15.487], [-5.077, 6.563, -15.504], [-2.686, 5.065, -15.444], [-2.816, 7.409, -14.884], [-6.518, 8.42, -14.88], [-4.268, 11.738, -14.859], [0.923, 6.269, -14.814], [-1.287, 3.225, -14.776], [-5.014, 4.188, -14.729], [-0.658, 8.128, -14.142], [-6.606, 6.055, -14.092], [0.342, 1.385, -13.999], [-2.671, 9.751, -13.982], [0.825, 3.886, -14.02], [-1.189, 5.649, -13.9], [-5.301, 10.089, -13.091], [2.097, 7.851, -12.929], [-4.039, 5.896, -13.082], [-2.237, 7.867, -12.047], [-7.363, 6.976, -11.833], [0.065, 4.678, -11.508], [-4.414, 4.951, -10.229], [2.099, 2.919, -10.208], [-2.146, 3.288, -10.458], [-4.74, 11.182, -9.848], [-2.291, 9.848, -9.874], [-4.502, 6.28, -7.906], [-2.268, 7.846, -7.838], [-9.002, 6.344, -7.771], [-6.76, 7.781, -7.792], [0.057, 6.822, -7.374], [2.28, 7.995, -7.997], [-4.468, 4.912, -5.585], [-2.234, 9.564, -5.585], [-4.468, 11.288, -5.585], [2.234, 3.188, -5.585], [0.0, 4.912, -5.585], [-2.234, 3.188, -5.585], [-4.468, 6.376, -3.351], [-2.234, 7.841, -3.351], [-8.936, 6.376, -3.351], [-6.702, 7.841, -3.351], [0.0, 6.376, -3.351], [2.234, 7.841, -3.351], [-4.468, 4.912, -1.117], [-2.234, 9.564, -1.117], [-4.468, 11.288, -1.117], [2.234, 3.188, -1.117], [0.0, 4.912, -1.117], [-2.234, 3.188, -1.117], [-4.468, 6.376, 1.117], [-2.234, 7.841, 1.117], [-8.936, 6.376, 1.117], [-6.702, 7.841, 1.117], [0.0, 6.376, 1.117], [2.234, 7.841, 1.117], [-4.468, 4.912, 3.351], [-2.234, 9.564, 3.351], [-4.468, 11.288, 3.351], [2.234, 3.188, 3.351], [0.0, 4.912, 3.351], [-2.234, 3.188, 3.351], [-4.468, 6.376, 5.585], [-2.234, 7.841, 5.585], [-8.936, 6.376, 5.585], [-6.702, 7.841, 5.585], [0.0, 6.376, 5.585], [2.234, 7.841, 5.585], [-4.456, 4.935, 7.794], [-2.169, 9.526, 7.858], [-4.441, 11.222, 7.754], [2.227, 3.134, 7.912], [-0.014, 4.851, 7.768], [-2.268, 3.166, 7.849], [0.076, 0.09, 9.816], [-4.413, 6.45, 9.977], [2.184, 7.696, 9.983], [-0.078, 6.25, 10.027], [-2.175, 7.878, 10.137], [-6.658, 7.871, 10.226], [0.034, 4.545, 12.077], [-4.348, 4.933, 12.113], [-4.568, 11.449, 12.162], [-2.39, 2.845, 12.311], [-2.21, 9.705, 12.381], [-6.705, 9.148, 12.904], [-4.439, 9.844, 14.362], [-3.175, 5.575, 14.456], [-0.982, 3.964, 14.463], [-1.576, 1.24, 14.531], [-4.081, 12.375, 14.53], [-2.571, 8.131, 14.598], [-4.76, 7.384, 15.107], [-0.948, 6.34, 15.133], [-3.166, 3.087, 15.137], [0.571, 2.027, 15.169], [-2.357, 10.59, 15.182], [2.723, 5.194, 15.196], [-6.102, 9.252, 15.808], [-1.004, 8.668, 15.919], [1.399, 7.114, 15.918], [-4.558, 5.021, 15.898], [-6.96, 6.529, 15.955], [0.428, 4.42, 15.9], [-3.568, 8.947, 16.757], [-4.304, 11.069, 16.756], [-2.065, 4.71, 16.779], [-1.313, 2.576, 16.774], [-2.82, 6.823, 16.788], [-0.573, 0.452, 16.789], [1.278, 2.318, 17.524], [-5.392, 7.105, 17.528], [-0.211, 6.552, 17.529], [-3.898, 2.854, 17.537], [2.048, 4.976, 17.562], [-6.17, 4.428, 17.554], [-7.638, 6.304, 18.315], [-0.194, 4.171, 18.321], [-1.678, 8.424, 18.314], [2.022, 7.362, 18.324], [-3.93, 5.232, 18.323], [-5.435, 9.476, 18.291], [3.5, 5.492, 19.1], [-2.452, 3.369, 19.114], [-3.936, 7.627, 19.12], [-0.18, 1.786, 19.114], [-1.66, 6.041, 19.103], [-3.162, 10.286, 19.094], [0.914, 5.766, 19.914], [-5.036, 3.638, 19.91], [-6.527, 7.893, 19.901], [1.664, 3.635, 19.905], [0.171, 7.892, 19.913], [-5.785, 5.769, 19.897], [-8.374, 6.029, 20.702], [-0.932, 3.91, 20.721], [-2.411, 8.154, 20.714], [-1.704, 1.248, 20.708], [-3.188, 5.501, 20.697], [-4.685, 9.751, 20.694], [2.76, 5.237, 21.479], [-3.2, 3.104, 21.505], [-4.672, 7.369, 21.495], [-0.928, 6.295, 21.51], [-2.415, 10.534, 21.49], [0.554, 2.045, 21.494]]}}], "notes_on_the_results": {"notes": ["the search could add or remove atoms at the chemical potentials given, as if from a reservoir, and the interface energy includes what that gained; had the two crystals been their only source, with pure elements left over or the alloy's proportions shifted, the same cells would give 2.52 J/m², or less if those elements reacted in turn"]}, "run_times": ["structure search with the learned potential PET-MAD, 3 runs (112 to 188 atoms): 986 to 1,456 s each on 16 vCPUs (AMD EPYC, Intel Xeon).", "r²SCAN relaxation in our DFT code, 2 runs (112 to 161 atoms): 174 to 436 s each on 16 vCPUs (AMD EPYC).", "r²SCAN single point in our DFT code (112 atoms): 560 s on 16 vCPUs (AMD EPYC).", "r²SCAN single point in our DFT code (161 atoms): 211 s on 16 vCPUs (AMD EPYC)."]}